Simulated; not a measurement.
{"formula": "ScAsO4", "space_group": "I4_1/amd", "property": "dielectric response", "method": {"name": "r²SCAN perturbation theory, at 0 K", "program": "dft", "known_error": "In our tests against measurements, in r²SCAN, electronic permittivities under 5, in transition metals' compounds, were typically 10% off (4 crystals), and static ones under 20 were 4% off (85, mostly measured at room temperature)."}, "notes": ["The indices and the reflectance, at normal incidence, hold well below the gap and above the vibrations, and the polarisability is by Clausius and Mossotti's relation. A single permittivity is a mean over directions, and the single index and the reflectance follow from the mean electronic permittivity. The principal indices are listed lowest first, and the birefringence is their spread.", "Tensors have x along a and y in the plane of a and b, and a Born tensor is that of the atom at its site's listed position, with a row for each direction of the field.", "The listed frequencies are harmonic, at Γ and transverse, with each degenerate set given once. Stability away from Γ wasn't calculated.", "The remaining notes are on the crystal's structure and ground state.", "The gap in r²SCAN is typically 20 to 30% too narrow, by our tests."], "values": {"static_permittivity": 12.7, "electronic_permittivity": 3.84, "ionic_permittivity": 8.86, "refractive_index": 1.96, "principal_refractive_indices": [1.91, 1.91, 2.055], "birefringence": 0.145, "reflectance_below_the_gap": 0.105, "electronic_polarisability_Å3_per_formula_unit": 8.03, "static_permittivity_tensor": [[11.9, 0, 0], [0, 11.9, 0], [0, 0, 14.4]], "electronic_permittivity_tensor": [[3.65, 0, 0], [0, 3.65, 0], [0, 0, 4.22]], "born_charges_e": [{"site": "Sc", "mean": 4.15, "tensor": [[4.17, 0, 0], [0, 4.17, 0], [0, 0, 4.11]]}, {"site": "As", "mean": 3.8, "tensor": [[3.48, 0, 0], [0, 3.48, 0], [0, 0, 4.45]]}, {"site": "O", "mean": -1.99, "tensor": [[-1.1, 0, 0], [0, -2.73, -0.53], [0, -0.42, -2.14]]}], "infrared_active_frequencies_cm-1": [258, 279, 307, 324, 466, 787, 864], "permittivity_that_each_adds": [3.94, 3.02, 0.61, 0.22, 0.13, 0.72, 0.23], "other_optical_frequencies_cm-1": [96, 149, 169, 207, 221, 221, 274, 310, 356, 385, 439, 494, 524, 837, 891, 899, 912], "highest_polar_longitudinal_frequency_cm-1": 951}, "structure": {"origin_choice": 2, "cell": {"a": 6.726, "c": 6.119}, "sites": [["Sc", "4a", 0, 0.75, 0.125], ["As", "4b", 0, 0.25, 0.375], ["O", "16h", 0, 0.0632, 0.1917]], "relaxed_in": "r²SCAN", "starting_structure": "a calculated one from the Materials Project"}, "ground_state": {"method": "r²SCAN", "program": "dft", "energy_above_hull_meV_per_atom": 0, "magnetic_order": "none"}, "notes_on_the_results": {"notes": ["Of the 8.86 that the ions add to the mean permittivity, 3.94 comes from the vibration at 258 cm⁻¹ (kinetic energy 71% Sc and 23% O), 3.02 from that at 279 cm⁻¹ (60% Sc and 40% O) and 0.72 from that at 787 cm⁻¹ (82% O and 18% As). The polar vibrations' mean frequency, weighted by what each adds and taken over inverse squares, is 286 cm⁻¹.", "The lowest optical vibration's kinetic energy is 100% O, and the highest one's 100% O.", "The structure's symmetry forbids piezoelectricity."]}, "run_times": {"this_property": ["r²SCAN DFPT Γ-point phonons, permittivity and Born charges with their ground state (12 atoms, 4×4×4 k-mesh, 4×4×4 k-mesh for the field's response in a reduced basis): 1.8 min on 16 vCPUs (AMD EPYC)."]}}